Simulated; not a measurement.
{"film": "amorphous InGaZnO₄ (cooled at 3 K/ps)", "defect": "an oxygen vacancy", "method": "Plane-wave PAW DFT in VASP 6.6.1, with the potentials In_d, Ga_d_GW, Zn, O and H, at 450 eV, in a periodic amorphous cell of about 72 metal atoms, made self-consistent at the one k-point (¼, ¼, ¼). Each run begins with a rough one in PBEsol, which in a charged cell gives a BRMIX warning, as it starts from neutral atoms. Every run is a single point at a structure that r²SCAN relaxed in our DFT code, in a cell that a learned potential had quenched. A defect's structure is a minimum from a search about one site. It needn't be the lowest there, nor its charge the stable one. The cell has one defect for about 100 O, and a uniform background cancels any charge. Its O are matched to the perfect film's by the least movement, which also names any vacant site, and a distance from the defect is from the nearest of that site and its H. The O K edge is the absorption of X-rays by one O's 1s electron, in the dipole approximation, as the mean of three polarisations. The cell is made self-consistent, without spin, with a whole 1s electron or half of one taken from that O and from the cell, in the meta-GGA r²SCAN or LAK. With that density held, the empty levels are found at four special k-points. A line's energy is its level, plus the cost in total energy of the whole hole in the same functional, plus one constant for each method, which puts crystalline ZnO's highest peak at 537.6 eV, the median of seven published spectra, which span 1.1 eV. Lines are Gaussians, 1 eV wide at half height, and there are no vibrations or excitations of a second electron. Everything is for 528 to 548 eV. The edge is where the cross-section first reaches 0.25 Mb, the mean energy is weighted by it, and a peak is a maximum that stands out by 3% of the highest. An initial-state shift is the depth of r²SCAN's 1s level with no hole, less the mean in the perfect cell. For that, the levels of the half of the atoms that lie furthest from the defect are aligned with the perfect cell's. The O is the hydroxyl's, or at a vacancy the one within 4 Å whose level the vacancy changes most, up or down. It's compared with the O at the same site of the perfect film. A film's spectrum would be the mean over all its O. In, Ga and Zn count as bonded to O within 2.65, 2.35 and 2.5 Å, and to H within 2.45, 2.2 and 2.25, and H to O within 1.3.", "film's_making": "The film is modelled by 8 cubic, periodic and stoichiometric cells of 168 atoms, with no surface and no hydrogen of their own. A learned potential cooled each from a melt, at 3 K/ps from 1,900 to 700 K, at no pressure. r²SCAN relaxed the cells to zero pressure, though a cube keeps a shear stress of about 1 GPa, and aged them: it put a vacancy (neutral, and +2) or a proton at each O, or a hydride beside each metal atom, relaxed, undid that and relaxed again, and kept any form that was over 0.04 eV lower with no O–O or metal–metal bond. A wider search can still find lower ones. A sputtered or ALD film isn't made so, and its structure may differ.", "known_errors": "At three sites in r²SCAN with a whole hole, a 3×3×3 mesh in place of the four k-points changed the cross-section by 1% on average, and moved the edge and peaks by at most 0.1 eV, though a faint peak can come or go. No larger cell was tried, and no second code has repeated a spectrum.", "lab_check": "Six measured peaks of crystalline β-Ga₂O₃, In₂O₃ and Mg(OH)₂ were compared with our nearest ones. On the scale that we had fixed beforehand, from the highest peaks of ZnO and MgO, r²SCAN's with a whole hole were 1.0 eV off on average, or 30% of the peaks' spacing, which misses our bar of 15%. That matched different peaks of MgO, so after seeing the spectra we set the scale here on ZnO alone. On it the miss is 0.5 eV (15%) with a whole hole in either functional, which is no fresh test. Half a hole does as well on the oxides, but gives no separate first peak in the hydroxide. The heights weren't checked, and we found no measured spectrum of a film like these or of a defect.", "series": "O K edges: oxygen vacancies in amorphous InGaZnO₄ (cooled at 3 K/ps)", "cell": {"name": "cell 6, site 88", "atoms_with_no_defect": "In24 Ga24 Zn24 O96", "side_Å": 12.9, "film's_density_g/cm³": 5.88}, "charge": "0", "metals_about_the_vacant_site_in_the_perfect_film": "In2Zn2", "atoms_within_4_Å_of_the_defect_or_described_below,_by_their_numbers_in_this_cell,_xyz_in_Å": "the vacant site: 0.00 0.00 0.00; In 4: -0.62 1.65 0.67; In 10: 1.10 0.68 -1.39; Zn 63: -1.60 -1.31 0.67; Zn 65: 1.70 -1.39 0.80; O 163: -0.02 -1.88 1.58; O 76: -1.38 0.24 2.07; O 157: 2.76 0.21 0.01; O 122: -1.68 -1.90 -1.41; O 81: -2.56 1.59 -0.19; O 96: 1.59 -2.47 -0.83; O 145: -0.94 0.69 -2.98; O 159: 1.63 2.94 -0.47; Ga 41: -2.44 1.34 -1.99; Zn 64: -0.24 -0.15 3.58; O 134: -0.19 3.22 1.97; O 164: 2.53 -0.27 -2.80; In 20: -0.17 -3.47 -1.59; Zn 53: 3.22 2.13 0.54; O 155: 2.63 -1.57 2.50; O 151: 1.41 0.92 3.62", "O": "atom 76", "is": "the most changed O within 4 Å", "neighbours_(and_how_many_O_each_metal_has)": "Zn at 1.88 Å (4 O), Zn at 1.93 Å (4 O), Zn at 2.11 Å (4 O), In at 2.13 Å (3 O)", "from_the_defect_Å": 2.5, "in_the_perfect_film": "Zn at 1.85 Å (4 O), Zn at 1.92 Å (5 O), Zn at 2.07 Å (4 O), In at 2.13 Å (5 O)", "moved_from_there_Å": 0.29, "initial-state_shift_in_r²SCAN_eV": 0.23, "of_which_the_change_from_the_perfect_film_eV": 0.56, "absorption_in_the_perfect_film": {"cross-section_in_Mb_at_every_0.5_eV_from_528_eV": {"r²SCAN, whole hole": "0.00 0.00 0.00 0.00 0.00 0.01 0.02 0.07 0.18 0.40 0.69 0.81 0.76 0.74 0.84 0.86 0.76 0.76 0.79 0.81 0.80 0.74 0.70 0.67 0.62 0.56 0.55 0.57 0.55 0.48 0.45 0.45 0.42 0.37 0.32 0.31 0.30 0.30 0.31 0.33 0.35", "r²SCAN, half a hole": "0.00 0.00 0.00 0.00 0.01 0.03 0.06 0.10 0.20 0.37 0.59 0.72 0.75 0.79 0.85 0.89 0.85 0.83 0.87 0.94 0.93 0.90 0.87 0.83 0.75 0.70 0.70 0.70 0.68 0.64 0.63 0.58 0.51 0.44 0.40 0.37 0.36 0.36 0.38 0.38 0.38", "LAK, whole hole": "0.00 0.00 0.00 0.00 0.00 0.01 0.03 0.09 0.23 0.49 0.72 0.78 0.72 0.70 0.80 0.80 0.71 0.73 0.77 0.79 0.76 0.70 0.67 0.64 0.59 0.54 0.53 0.55 0.54 0.48 0.44 0.43 0.40 0.36 0.32 0.31 0.30 0.29 0.30 0.33 0.35"}, "peaks_in_eV_(and_Mb)": {"r²SCAN, whole hole": "533.5 (0.82), 535.3 (0.87), 537.6 (0.82)", "r²SCAN, half a hole": "535.4 (0.89), 537.7 (0.94)", "LAK, whole hole": "533.4 (0.78), 535.2 (0.82), 537.5 (0.79)"}, "edge_eV": {"r²SCAN, whole hole": 532.2, "r²SCAN, half a hole": 532.18, "LAK, whole hole": 532.05}, "mean_energy_eV": {"r²SCAN, whole hole": 538.78, "r²SCAN, half a hole": 539.1, "LAK, whole hole": 538.74}}, "absorption_with_the_defect": {"cross-section_in_Mb_at_every_0.5_eV_from_528_eV": {"r²SCAN, whole hole": "0.00 0.00 0.00 0.00 0.00 0.01 0.04 0.11 0.28 0.58 0.88 1.05 0.92 0.82 0.84 0.83 0.70 0.64 0.71 0.74 0.75 0.67 0.51 0.43 0.38 0.37 0.40 0.46 0.49 0.50 0.49 0.50 0.48 0.42 0.39 0.38 0.39 0.40 0.41 0.44 0.46", "r²SCAN, half a hole": "0.00 0.00 0.00 0.00 0.01 0.03 0.08 0.18 0.33 0.49 0.73 0.94 1.01 1.01 1.02 0.98 0.82 0.74 0.79 0.92 0.97 0.84 0.69 0.55 0.47 0.46 0.49 0.55 0.58 0.57 0.58 0.60 0.54 0.49 0.46 0.45 0.45 0.46 0.50 0.54 0.50", "LAK, whole hole": "0.00 0.00 0.00 0.00 0.00 0.01 0.05 0.13 0.34 0.67 0.95 1.00 0.82 0.77 0.81 0.76 0.63 0.61 0.68 0.72 0.74 0.63 0.48 0.41 0.37 0.36 0.39 0.44 0.48 0.49 0.48 0.48 0.46 0.40 0.37 0.37 0.38 0.38 0.40 0.44 0.46"}, "peaks_in_eV_(and_Mb)": {"r²SCAN, whole hole": "533.5 (1.05), 535.2 (0.86), 537.9 (0.75), 543.6 (0.50)", "r²SCAN, half a hole": "535.1 (1.03), 537.9 (0.98), 543.3 (0.60), 547.5 (0.54)", "LAK, whole hole": "533.3 (1.02), 535.1 (0.81), 537.9 (0.74), 542.4 (0.49)"}, "edge_eV": {"r²SCAN, whole hole": 531.94, "r²SCAN, half a hole": 531.73, "LAK, whole hole": 531.83}, "mean_energy_eV": {"r²SCAN, whole hole": 538.75, "r²SCAN, half a hole": 538.91, "LAK, whole hole": 538.69}}, "change_from_the_perfect_film_eV": {"edge": {"r²SCAN, whole hole": -0.25, "r²SCAN, half a hole": -0.45, "LAK, whole hole": -0.22}, "mean energy": {"r²SCAN, whole hole": -0.04, "r²SCAN, half a hole": -0.19, "LAK, whole hole": -0.05}}, "run_times": ["r²SCAN ground state, with core levels and field gradients, in VASP, 2 runs (167 to 168 atoms): 641 to 799 s each on 16 vCPUs (AMD EPYC).", "r²SCAN single point with a core hole, and its absorption at that density, in VASP, 2 runs (167 to 168 atoms): 1,716 to 2,887 s each on 16 vCPUs (AMD EPYC).", "r²SCAN single point with half a core hole, and its absorption at that density, in VASP, 2 runs (167 to 168 atoms): 2,290 to 4,604 s each on 16 vCPUs (AMD EPYC, Intel Xeon).", "LAK single point with a core hole, and its absorption at that density, in VASP, 2 runs (167 to 168 atoms): 2,535 to 2,778 s each on 16 vCPUs (AMD EPYC, Intel Xeon).", "LAK ground state, with core levels and field gradients, in VASP, 2 runs (167 to 168 atoms): 698 to 1,612 s each on 16 vCPUs (AMD EPYC, Intel Xeon)."]}